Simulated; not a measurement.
{"formula": "Sc(ClO4)2(OH)·H2O", "space_group": "P2_1/c", "property": "relaxed structure and formation energy", "method": {"name": "r²SCAN+rVV10", "program": "dft", "known_error": "On layered crystals in our tests, it missed measured formation enthalpies by 0.08 eV per atom and volumes by 1.9% on average. Its competing phases and elements may have used any of our builds. Put on one zero, their energies agreed within 0.13 meV per atom in nine of ten, but about one magnetic run in fifty ended in another state."}, "notes": ["The hull is built from a list of measured and predicted phases of these elements, in the same method. Most of those were relaxed by a learned potential and then loosely by DFT, which in a few left the potential's cell as it was.", "In our tests the cohesive energies of 22 transition metals missed by 0.4 eV per atom on average, and a compound carries its elements' errors in proportion.", "A label such as H1 counts that element's sites, in the structure's order.", "Our list of phases has no other structure of this formula, so none was compared.", "The gap in r²SCAN+rVV10 is typically 20 to 30% too narrow, by our tests."], "caution": "Some of these results are doubtful; see the notes after them.", "values": {"formation_energy_eV_per_atom": -0.911, "energy_above_hull_meV_per_atom": 70, "cohesive_energy_eV_per_atom": 3.56, "band_gap_eV": 5.05, "gap_is_direct": true, "least_direct_gap_eV": 5.05, "density_g_per_cm3": 2.53, "volume_Å3_per_atom": 11.46, "magnetic_order": "none", "dimensions_of_bonding": 2, "is_polar": false, "nearest_neighbours_Å": {"H–O": 0.97, "Cl–O": 1.42, "Sc–O": 2.02}, "neighbours": {"Sc": "6 O at 2.02 to 2.18 Å [ScO₆ octahedron, angles 76 to 103°]", "H1 and H3": "1 O at 0.97 Å, facing 1 O at 1.93 to 1.97 Å (O–H···O 135 to 169°)", "H2": "1 O at 0.98 Å, facing 1 O at 1.75 Å (O–H···O 179°)", "Cl1 and Cl2": "4 O at 1.42 to 1.49 Å", "O1": "1 H at 0.97 Å and 2 Sc at 2.02 and 2.03 Å (Sc–O–Sc 104°)", "O2, O3, O6, O7 and O8": "1 Cl at 1.42 to 1.44 Å", "O4, O9 and O10": "1 Cl at 1.47 to 1.49 Å and 1 Sc at 2.09 to 2.18 Å (Cl–O–Sc 136 to 147°)", "O5": "2 H at 0.97 and 0.98 Å (108° apart) and 1 Sc at 2.12 Å"}, "shortest_distances_of_other_pairs_Å": {"Sc–Sc": 3.18}, "lowest_mixture_of_other_formulas": [{"formula": "O2", "space_group": "C2/m", "share_of_atoms": 0.484, "formation_energy_eV_per_atom": -0.068, "structure_is_from": "the Materials Project"}, {"formula": "ScCl3·6H2O", "space_group": "P2_1/c", "share_of_atoms": 0.344, "formation_energy_eV_per_atom": -1.371}, {"formula": "ScOCl", "space_group": "R-3m", "share_of_atoms": 0.141, "formation_energy_eV_per_atom": -3.345, "structure_is_by_analogy": true}, {"formula": "Cl2", "space_group": "Cmce", "share_of_atoms": 0.031, "formation_energy_eV_per_atom": -0.207, "structure_is_from": "the Materials Project"}], "energy_above_that_mixture_meV_per_atom": 70}, "structure": {"cell": {"a": 8.76, "b": 7.126, "c": 14.208, "beta": 124.21}, "sites": [["Sc", "4e", 0.217, 0.0291, 0.0837], ["H", "4e", 0.0217, 0.7757, 0.5796], ["H", "4e", 0.2813, 0.5748, 0.4178], ["H", "4e", 0.2979, 0.743, -0.0138], ["Cl", "4e", 0.1285, 0.1284, 0.7175], ["Cl", "4e", 0.5011, 0.0979, 0.6391], ["O", "4e", 0.0126, 0.6513, 0.5487], ["O", "4e", 0.0321, 0.2092, 0.7613], ["O", "4e", 0.0065, 0.0358, 0.6106], ["O", "4e", 0.2237, 0.217, 0.1989], ["O", "4e", 0.2869, 0.6214, 0.4846], ["O", "4e", 0.273, 0.0036, 0.7985], ["O", "4e", 0.3656, 0.5461, 0.1009], ["O", "4e", 0.3634, 0.56, 0.8835], ["O", "4e", 0.4093, 0.224, 0.0835], ["O", "4e", 0.4103, 0.6267, 0.7379]], "relaxed_in": "r²SCAN+rVV10", "before_relaxation": {"source": "a calculated one from the Materials Project", "space_group": "P2_1/c", "cell": {"a": 9.606, "b": 7.487, "c": 14.726, "beta": 127.2}, "sites": [["Sc", "4e", 0.2081, 0.0331, 0.0901], ["H", "4e", 0.0303, 0.746, 0.5971], ["H", "4e", 0.2624, 0.6044, 0.435], ["H", "4e", 0.2977, 0.7328, 0.0169], ["Cl", "4e", 0.1445, 0.1458, 0.7311], ["Cl", "4e", 0.4959, 0.1286, 0.6385], ["O", "4e", 0.0117, 0.6351, 0.5561], ["O", "4e", 0.0239, 0.2273, 0.746], ["O", "4e", 0.0582, 0.0284, 0.6334], ["O", "4e", 0.2288, 0.2041, 0.2093], ["O", "4e", 0.2716, 0.6393, 0.5028], ["O", "4e", 0.2868, 0.0576, 0.8338], ["O", "4e", 0.3716, 0.5153, 0.092], ["O", "4e", 0.3833, 0.6184, 0.8874], ["O", "4e", 0.4001, 0.1998, 0.0948], ["O", "4e", 0.4083, 0.6336, 0.7354]]}}, "notes_on_the_results": {"notes": ["DFT reaches this structure both by itself and after a learned potential has taken the relaxation's first steps. No distortion of lower symmetry was looked for, except any that an order of spins or orbitals brings, so the crystal may be unstable against one.", "The crystal's relaxation moved far from the starting structure.", "Through its 6 O, Sc shares an edge with 1 Sc, and corners with 3 Cl. Through its 4 O, Cl1 shares a corner with 1 Sc. Through its 4 O, Cl2 shares corners with 2 Sc.", "The strongest bonds, judged by their lengths, form layers, and the shortest contact between those is H–O at 1.75 Å. Between atoms other than H it is O–O at 2.73 Å.", "The formation energy is relative to hcp Sc (ferromagnetic in r²SCAN+rVV10, unlike the real metal; the moments lower that metal by about 40 meV per Sc atom), H₂ molecules, Cl₂ molecules and O₂ molecules.", "No moments survive from a start with parallel spins.", "The band gap is direct, at the zone-boundary point k = (0, 0.5, 0). The valence bands are as high at a point near k = (0.17, 0.44, −0.39), to within 0.01 eV. Here k is in the reciprocal axes of the conventional cell."]}, "run_times": {"relaxation_and_ground_state": ["The learned potential PET-MAD, first guess at the structure, which DFT may not use (64 atoms): 30 s on 4 vCPUs (AMD EPYC).", "r²SCAN+rVV10 single point (64 atoms, 18 k-points, spin-polarised): 3 s on one H100 GPU.", "r²SCAN+rVV10 single point (64 atoms, 18 k-points, spin-polarised): 45 s on 4 vCPUs (AMD EPYC 9R45).", "r²SCAN+rVV10 relaxation, 3 runs (64 atoms): from 3 s (12 k-points, 2 steps) to 7 s (18 k-points, 15 steps) on one H100 GPU, summing to 14 s.", "r²SCAN+rVV10 relaxation (64 atoms, 8 k-points, 11 steps): 61 s on 4 vCPUs (Intel Xeon 6975P-C).", "r²SCAN+rVV10 relaxation (64 atoms, 60 k-points, 2 steps): 31 s on 16 vCPUs (AMD EPYC).", "r²SCAN+rVV10 single point with band energies, 2 runs (64 atoms, 18 k-points): 3 s (bands at 36 k-points) and 4 s (bands at 61 k-points) on one H100 GPU.", "Together these used 17 vCPU-minutes and 25 s of an H100."]}}